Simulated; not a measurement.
{"formula": "SrMg6Cu2", "space_group": "P4/mmm", "property": "relaxed structure and formation energy", "method": {"name": "r²SCAN", "program": "dft", "known_error": "On alloys and other crystals with few anions or none in our tests, it missed measured formation enthalpies by 0.05 eV per atom and volumes by 1.5% on average. Its competing phases and elements may have used any of our builds. Put on one zero, their energies agreed within 0.13 meV per atom in nine of ten, but about one magnetic run in fifty ended in another state."}, "notes": ["A learned potential took the relaxation's first steps, and DFT finished it. No distortion of lower symmetry was looked for, except any that an order of spins or orbitals brings, so the crystal may be unstable against one.", "The hull is built from a list of measured and predicted phases of these elements, in the same method. Most of those were relaxed by a learned potential and then loosely by DFT, which in a few left the potential's cell as it was.", "In our tests the cohesive energies of 22 transition metals missed by 0.4 eV per atom on average, and a compound carries its elements' errors in proportion.", "The states at the Fermi level are averaged over about 0.1 eV.", "A label such as Mg1 counts that element's sites, in the structure's order.", "The formation energy is relative to fcc Sr (ferromagnetic in r²SCAN, unlike the real metal; the moments lower that metal by about 8 meV per Sr atom), hcp Mg and fcc Cu.", "Our list of phases has no other structure of this formula, so none was compared."], "values": {"formation_energy_eV_per_atom": -0.028, "energy_above_hull_meV_per_atom": 72, "cohesive_energy_eV_per_atom": 2.23, "band_gap_eV": 0.0, "states_at_fermi_level_per_eV_per_atom": 0.44, "unenhanced_sommerfeld_coefficient_mJ_per_K2_per_mol_of_atoms": 1.04, "density_g_per_cm3": 2.99, "volume_Å3_per_atom": 22.27, "magnetic_order": "none", "dimensions_of_bonding": 3, "is_polar": false, "nearest_neighbours_Å": {"Cu–Cu": 2.45, "Mg–Cu": 2.73, "Mg–Mg": 3.13, "Sr–Cu": 3.37}, "neighbours": {"Sr": "8 Cu at 3.37 Å and 8 Mg at 3.59 Å", "Mg1": "12 Mg (4 at 3.13 and 8 at 3.18 Å) [cuboctahedron]", "Mg2": "12 Mg (4 at 3.13 and 8 at 3.18 Å) [cuboctahedron]", "Mg3": "2 Cu at 2.73 Å (108° apart), 8 Mg (4 at 3.13 and 4 at 3.18 Å) and 2 Sr at 3.59 Å [cuboctahedron]", "Cu": "1 Cu at 2.45 Å, 4 Mg at 2.73 Å and 4 Sr at 3.37 Å"}, "lowest_mixture_of_other_formulas": [{"formula": "Mg2Cu", "space_group": "Fddd", "share_of_atoms": 0.667, "formation_energy_eV_per_atom": -0.095, "structure_is_from": "the Materials Project"}, {"formula": "SrMg2", "space_group": "P6_3/mmc", "share_of_atoms": 0.333, "formation_energy_eV_per_atom": -0.111, "structure_is_from": "the Materials Project"}], "energy_above_that_mixture_meV_per_atom": 72}, "structure": {"cell": {"a": 4.433, "c": 10.202}, "sites": [["Sr", "1a", 0, 0, 0], ["Mg", "1b", 0, 0, 0.5], ["Mg", "1d", 0.5, 0.5, 0.5], ["Mg", "4i", 0, 0.5, 0.277], ["Cu", "2h", 0.5, 0.5, 0.1203]], "relaxed_in": "r²SCAN", "before_relaxation": {"source": "a calculated one from the Alexandria database", "space_group": "P4/mmm", "cell": {"a": 4.417, "c": 10.436}, "sites": [["Sr", "1a", 0, 0, 0], ["Mg", "1b", 0, 0, 0.5], ["Mg", "1d", 0.5, 0.5, 0.5], ["Mg", "4i", 0, 0.5, 0.2752], ["Cu", "2h", 0.5, 0.5, 0.1201]]}}, "notes_on_the_results": {"notes": ["No moments survive from a start with parallel spins."]}, "run_times": {"relaxation_and_ground_state": ["The learned potential PET-MAD, first guess at the structure, which DFT may not use (9 atoms): 12 s on 4 vCPUs (Intel Xeon).", "r²SCAN single point, 4 runs (9 atoms): from 8 s (192 k-points, light settings) to 21 s (192 k-points, spin-polarised, light settings) on 4 vCPUs (AMD EPYC), summing to 56 s.", "r²SCAN relaxation (9 atoms, 196 k-points, 9 steps): 44 s on 4 vCPUs (AMD EPYC).", "r²SCAN relaxation (9 atoms, 432 k-points, 6 steps): 13 s on 16 vCPUs (AMD EPYC).", "r²SCAN single point with band energies (9 atoms, 256 k-points, bands at 115 k-points): 7 s on 16 vCPUs (AMD EPYC).", "Together these used 13 vCPU-minutes."]}}